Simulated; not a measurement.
{"formula": "Ag2In2TeS3", "space_group": "C2", "property": "piezoelectric response", "method": {"name": "r²SCAN+rVV10, from the Berry phases and stresses of strained cells, the Born charges and the vibrations at Γ, at 0 K, with the response to a field in r²SCAN", "program": "dft", "known_error": "In our tests of r²SCAN on three crystals like wurtzite, d₃₃ was 2 to 20% from the measured one, and a soft crystal's coefficients, or those whose electrons' and atoms' parts largely cancel, can be much further off."}, "notes": ["The coefficients are the independent ones of one domain, in Voigt's notation, with x along a and y in the plane of a and b. e is for a held strain, and d for a free crystal.", "The values leave out spin–orbit coupling.", "The remaining notes are on the crystal's structure and ground state.", "r²SCAN+rVV10 puts Cu's and Ag's filled d levels too high, so such a compound's gap is typically 0.6 to 1.1 eV too narrow, and can close."], "structure": {"cell": {"a": 13.012, "b": 5.93, "c": 6.091, "beta": 116.75}, "sites": [["Ag", "4c", 0.1423, 0, 0.8636], ["In", "4c", 0.1276, 0.4635, 0.3885], ["Te", "2a", 0, 0.7439, 0], ["S", "2b", 0, 0.2295, 0.5], ["S", "4c", 0.2488, 0.2185, 0.2667]], "relaxed_in": "r²SCAN+rVV10", "starting_structure": "a calculated one, made by putting other elements into a structure from the Materials Project or the Crystallography Open Database and relaxing it with the learned potential PET-OMat"}, "values": {"largest_longitudinal_e_C_per_m2": 0.36, "largest_longitudinal_d_pC_per_N": 8.6, "largest_shear_d_pC_per_N": 18.2, "size_of_hydrostatic_d_pC_per_N": 1.6, "largest_longitudinal_g_mV_m_per_N": 87.5, "largest_thickness_coupling_k2_percent": 1.7, "largest_shear_thickness_coupling_k2_percent": 5.2, "largest_clamped_film_e31f_C_per_m2": 0.36, "largest_harvesting_figure_GPa": 1.4, "e_C_per_m2": {"e14": 0.03, "e16": -0.24, "e21": -0.32, "e22": -0.09, "e23": 0.16, "e25": 0.15, "e34": 0.25, "e36": 0.17}, "d_pC_per_N": {"d14": 1.0, "d16": -11.7, "d21": -6.8, "d22": -1.9, "d23": 7.0, "d25": 6.0, "d34": 14.7, "d36": 9.1}, "elastic_constants_GPa": {"C11": 74.2, "C12": 49.0, "C13": 44.5, "C22": 63.0, "C23": 50.7, "C33": 75.3, "C44": 17.8, "C55": 12.3, "C66": 20.5, "C15": -6.9, "C25": 0.2, "C35": 4.7, "C46": -1.1}}, "ground_state": {"method": "r²SCAN+rVV10", "program": "dft", "energy_above_hull_meV_per_atom": 43, "magnetic_order": "none"}, "notes_on_the_results": {"notes": ["The longitudinal e is largest in size along (x, y, z) = (−0.77, 0.61, 0.18), at −0.36 C/m². Of that, +0.66 comes from the electrons with the atoms held, and −1.02 from the atoms' shifts.", "A plate's most nearly longitudinal thickness vibration has a coupling k² of up to 1.7%, with the plate's normal along (x, y, z) = (−0.76, 0.63, 0.17). Along it, the static permittivity with the cell held is 10.4, and the stiffness against stretching is 82 GPa. A shear thickness vibration's k² is up to 5.2%, with the normal along (x, y, z) = (−0.38, 0.70, 0.60). Its motion is along (x, y, z) = (0.87, 0.10, 0.49), with an e of 0.31 C/m² in size and a stiffness at zero field of 19.0 GPa. The static permittivity along that normal is 10.2.", "In a film that its substrate holds in the plane, the transverse coefficient e₃₁,f, which is the charge on its faces for a stretch in the plane, is up to 0.36 C/m² in size, with the film's normal along (x, y, z) = (0.23, 0.58, 0.78). With that normal, e₃₁,f is −0.36 C/m² for a stretch along (x, y, z) = (0.84, −0.52, 0.14), against −0.34 for one across that. Of the −0.36, +0.67 comes from the electrons with the atoms held, and −1.03 from the atoms' shifts. The harvesting figure e₃₁,f²/ε is up to 1.4 GPa, with the normal along (x, y, z) = (0.23, 0.59, 0.78), where the film's relative permittivity is 10.7.", "In size, the largest longitudinal d is 8.6 pC/N, along (x, y, z) = (0.16, 0.56, 0.82). The largest voltage coefficient g of a plate with electrodes on its faces, which is d over the free crystal's permittivity, both along its normal, is 87.5 mV m/N, along (x, y, z) = (0.15, 0.56, 0.81). The largest shear coefficient of any cut is 18.2 pC/N in size, with the field along (x, y, z) = (−0.57, 0.00, 0.82), and the shear in the plane normal to the field. The hydrostatic coefficient, which is the polarisation that an equal pressure on all sides gives, is 1.6 pC/N in size. For a field along the polar axis, in whichever sense gives the larger result, the least of the three principal strain coefficients is −7.4 pC/N."]}, "run_times": {"this_property": ["r²SCAN+rVV10 finite-difference Γ-point phonons with their ground state (8 atoms, 200 k-points): 2.0 min on 16 vCPUs (AMD EPYC).", "r²SCAN DFPT permittivity and Born charges with their ground state (8 atoms, 200 k-points, further k-points of its own for the field's response): 75 s on 16 vCPUs (AMD EPYC).", "r²SCAN+rVV10 single point with Berry-phase polarisation, 9 runs (8 atoms, 8×8×8 k-mesh): 46 to 87 s each on 16 vCPUs, summing to 9.3 min.", "Together these used 3.4 vCPU-hours."]}}